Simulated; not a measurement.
{"formula": "BaPt5Si2", "space_group": "Immm", "property": "Bader charges", "method": {"name": "r²SCAN, with Bader's analysis of the density", "program": "our DFT code", "known_error": "In our tests on over 100 crystals, our DFT code's and VASP's mean charges of an element differed by 0.01 e in the median, and by about 0.3 e at most, in perchlorates, where our DFT code's match a calculation with all the electrons."}, "notes": ["A Bader charge is not an oxidation state: in a salt it's usually smaller, and in an alloy it also counts how the atoms share the space.", "Our own script averages the atoms' charges, and gives any maximum of the density on a bond between two like atoms of a non-metal or metalloid to those atoms.", "Electrons between the atoms, as in an electride, count as an atom's unless the density has a maximum there.", "The values leave out spin–orbit coupling."], "values": {"mean_charges_e": {"Ba": 1.31, "Pt": -0.77, "Si": 1.27}, "mean_basin_volumes_Å3": {"Ba": 22.4, "Pt": 20.1, "Si": 9.6}}, "structure": {"cell": {"a": 3.968, "b": 7.071, "c": 10.131}, "sites": [["Ba", "2a", 0, 0, 0], ["Pt", "2d", 0.5, 0, 0.5], ["Pt", "8l", 0, 0.194, 0.341], ["Si", "4j", 0.5, 0, 0.2641]], "relaxed_in": "r²SCAN", "starting_structure": "a calculated one from the Open Quantum Materials Database"}, "ground_state": {"method": "r²SCAN", "program": "our DFT code", "energy_above_hull_meV_per_atom": 47, "magnetic_order": "none"}, "run_times": {"this_property": ["Our DFT code, r²SCAN single point with Bader charges (8 atoms, 640 k-points): 34 s on 4 vCPUs (AMD EPYC)."]}}